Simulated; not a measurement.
{"formula": "Hf5FeSn3", "space_group": "P6_3/mcm", "property": "magnetic ground state among collinear orders", "method": {"name": "r²SCAN", "program": "dft", "known_error": "On metals of V to Ni other than oxides and halides in our tests, it told rightly whether a magnet has a net moment or is an antiferromagnet in 82 of 96, made strong magnets' net moments 14% too large on average, and gave moments to 13 of 22 that have no magnetic order. Its competing phases and elements may have used any of our builds. Put on one zero, their energies agreed within 0.13 meV per atom in nine of ten, but about one magnetic run in fifty ended in another state."}, "notes": ["The moments are spins alone, and a site's is that within a sphere whose radius is about 0.4 of its atom's shortest bond.", "A label such as Hf2 counts that element's sites, in the structure's order.", "The values with spin–orbit coupling rest on a further run, with no atom moved and the spins started along c. All the others leave it out.", "Moments that are too large can reverse the polarisation's sign, as they do in iron.", "r²SCAN puts the magnetic metals Cr, Fe and Co too low in energy beside many of their compounds, so one that has been made can seem unstable, most of all where that element is among its competing phases.", "In our tests r²SCAN made most magnetic metals' net moments too large, a few by over half. A weak moment can be several times too large, and even a large one may not be real."], "caution": "Some of these results are doubtful; see the notes after them.", "values": {"magnetic_order": "ferromagnetic", "kind_of_order_is_decided_in_this_method": true, "net_moment_μB_per_formula_unit": 1.24, "magnetisation_T": 0.078, "site_moments_μB": {"Hf2": -0.18, "Fe": 2.19, "Sn": 0.04}, "spin_polarisation_at_fermi_level_percent": -5, "with_spin_orbit": {"sizes_of_spin_moments_μB": {"Hf": {"from": 0.01, "to": 0.18}, "Fe": 2.22}, "net_spin_moment_μB_per_formula_unit": 1.19}, "without_it_on_the_same_k_points": {"sizes_of_spin_moments_μB": {"Hf": {"from": 0.01, "to": 0.19}, "Fe": 2.22}, "net_spin_moment_μB_per_formula_unit": 1.17}, "list_of_orders": [{"order": "parallel spins", "energy_meV_per_magnetic_atom": 0}, {"order": "spins opposed in none of the Fe–Fe pairs at 2.89 Å and 1/3 at 8.57 Å", "energy_meV_per_magnetic_atom": 16.2}, {"order": "spins opposed in none of the Fe–Fe pairs at 2.89 Å and 2/3 at 8.57 Å", "energy_meV_per_magnetic_atom": 18.9}, {"order": "spins opposed in half of the Fe–Fe pairs at 2.89 Å and 2/3 at 8.57 Å", "energy_meV_per_magnetic_atom": 38}, {"order": "spins opposed in all of the Fe–Fe pairs at 2.89 Å and 2/3 at 8.57 Å", "energy_meV_per_magnetic_atom": 62}]}, "structure": {"cell": {"a": 8.571, "c": 5.783}, "sites": [["Hf", "4d", "1/3", "2/3", 0], ["Hf", "6g", 0.2568, 0, 0.25], ["Fe", "2b", 0, 0, 0], ["Sn", "6g", 0.6101, 0, 0.25]], "relaxed_in": "r²SCAN", "starting_structure": "a calculated one from the Open Quantum Materials Database"}, "ground_state": {"method": "r²SCAN", "program": "dft", "energy_above_hull_meV_per_atom": 34}, "notes_on_the_results": {"notes": ["By their coarse meshes of k-points, the list's energies can be several meV off.", "The polarisation is averaged over about 0.1 eV, and is negative since it favours the minority spin.", "This is the lowest state found from 12 collinear starts. The list's distances and energies, per Fe, are from rougher runs with fewer k-points, on the structure relaxed from parallel spins. With the two compared states relaxed and with the full k-points, the best other state (spins opposed in none of the pairs at 2.89 Å and 2/3 at 8.57 Å) lies 15.0 meV per Fe higher. The list leaves out further states, from +47 up."]}}